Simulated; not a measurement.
{"formula": "NbN", "space_group": "Fm-3m", "property": "the elastic constants, and the bulk, shear and Young's moduli, in HSE06+D3", "method": {"name": "small strains in HSE06, starting from the crystal as relaxed in HSE06+D3", "program": "dft", "run_in": "HSE06+D3", "as_run": ["The DFT code strained the relaxed crystal in HSE06+D3. Its stresses are corrected for a coarse k-mesh by runs of r²SCAN+rVV10. r²SCAN has next to no gap there, so that correction is rough."], "in_general": "The crystal is relaxed in HSE06, with D3 dispersion if its ground state is in HSE06+D3 or has layers, chains or molecules, and strained slightly along each independent direction, in its magnetic order. Each cell's atoms are relaxed on a coarse k-mesh, and r²SCAN's change of stress on a fine one corrects for that, except in magnetic, correlated or nearly gapless insulators. The moduli are Hill's means at 0 K. The DFT code relaxes the crystal and each strained cell's atoms, and gives the stresses. Our own scripts combine them and fit the constants."}, "caution": "Some of these results are doubtful; see the notes after them.", "values": {"bulk_modulus_in_HSE06+D3_in_GPa": 372, "shear_modulus_in_HSE06+D3_in_GPa": 171, "Young's_modulus_in_HSE06+D3_in_GPa": 444}, "structure": {"cell": {"a": 4.336}, "sites": [["Nb", "4a", 0, 0, 0], ["N", "4b", 0.5, 0.5, 0.5]], "relaxed_in": "HSE06+D3", "starting_structure": "a measured one from the Crystallography Open Database"}, "notes_on_the_results": {"notes": ["The DFT code strained the relaxed crystal in HSE06+D3. Its stresses are corrected for a coarse k-mesh by runs of r²SCAN+rVV10. r²SCAN has next to no gap there, so that correction is rough.", "Elastic constants in GPa (atoms relaxed under strains of about 2%): C₁₁ = 862, C₁₂ = 127, C₄₄ = 96.3.", "A polycrystal, by Hill's mean: bulk modulus 372 GPa, shear modulus 171 GPa, Young's modulus 444 GPa, Poisson's ratio 0.30. The crystal is so anisotropic that the mean is only a rough guide, since Reuss's and Voigt's bounds put the shear modulus between 137 and 205 GPa.", "With 3,375 k-points on the coarse mesh in place of 2,197, the bulk and shear moduli are 372 and 170 GPa, and single strains' stiffnesses move by up to 1%.", "Held at the hybrid's lattice and not its own, and with its atoms relaxed, r²SCAN+rVV10 gives a bulk modulus of 403 GPa and a shear modulus of 157 GPa."], "on_the_method": {"caveats": ["With 3,375 k-points on the coarse mesh in place of 2,197, the bulk and shear moduli are 372 and 170 GPa, and single strains' stiffnesses move by up to 1%."]}}, "run_times": {"this_calculation": ["r²SCAN+rVV10 relaxation in a fixed cell for the elastic constants (2 atoms, 27×27×27 k-mesh, 1 step): 6 s on 4 vCPUs (AMD EPYC).", "r²SCAN+rVV10 relaxation in a fixed cell for the elastic constants, 2 runs (2 atoms, 27×27×27 k-mesh, 1 step): 7 s each on 16 vCPUs (AMD EPYC).", "HSE06+D3 relaxation in a fixed cell for the elastic constants, 2 runs (2 atoms, 13×13×13 k-mesh, 1 step): 39 s each on 16 vCPUs (AMD EPYC).", "r²SCAN+rVV10 single point for the elastic constants, 6 runs (2 atoms): from 3 s (13×13×13 k-mesh) to 12 s (27×27×27 k-mesh) on 4 vCPUs, summing to 40 s.", "HSE06+D3 single point for the elastic constants, 2 runs (2 atoms, 15×15×15 k-mesh): 83 s to 2.3 min each on 16 vCPUs (Intel Xeon).", "Together these used 87 vCPU-minutes."]}}